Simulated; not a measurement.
{"formula": "BaGaWO5", "space_group": "C2/c", "property": "lattice thermal conductivity", "of": {"temperature_K": 300}, "method": {"name": "harmonic phonons by finite displacements in r²SCAN+U", "program": "Our DFT code for the forces and phonopy 4.13 for the interpolation, with our own scripts for the force constants and sums", "known_error": "In our tests of r²SCAN, 11 of 136 crystals with a measured structure had an imaginary mode, and in 7 crystals whose lowest mode was at 20i to 73i cm⁻¹, VASP's lay within 9 cm⁻¹ of it."}, "notes": ["Wavevectors q are in the reciprocal axes of the conventional cell. After ≡ comes the shortest equivalent one.", "The values leave out spin–orbit coupling.", "The remaining notes are on the crystal's structure and ground state.", "The gap in r²SCAN+U may be too narrow, but a U on Mo or W can also open a gap in a crystal that is really a metal.", "The magnetic orders were compared without spin–orbit coupling, which is strong on W, and can change which is lowest.", "r²SCAN+U can choose the wrong magnetic order, or give one to a crystal that really has none.", "A U can give moments to a compound with one d electron that really has none, as it does the metal SrVO₃, and VO₂, whose ions really pair."], "caution": "The crystal's structure or ground state is in some doubt; see the notes after the results.", "structure": {"cell": {"a": 7.037, "b": 9.451, "c": 7.573, "beta": 114.07}, "sites": [["Ba", "4e", 0, 0.3294, 0.25], ["Ga", "4e", 0, 0.6929, 0.25], ["W", "4a", 0, 0, 0], ["O", "4e", 0, 0.0465, 0.25], ["O", "8f", 0.0877, 0.1988, 0.595], ["O", "8f", 0.2101, 0.4318, 0.8996]], "relaxed_in": "r²SCAN+U (U = 3 eV on W)", "starting_structure": "a calculated one from the Alexandria database"}, "values": {"conductivity_W_per_m_K": null}, "ground_state": {"method": "r²SCAN+U", "program": "our DFT code", "energy_above_hull_meV_per_atom": 92, "magnetic_order": "antiferromagnetic"}, "notes_on_the_results": {"notes": ["No conductivity was calculated, since the Boltzmann equation needs every phonon to be real.", "There are imaginary modes at 4 of the 6 wavevectors that were calculated. The lowest calculated mode is 290i cm⁻¹ at the zone-boundary point q = (1, 0, 0) ≡ (0, 1, 0). It has 97% of its kinetic energy on O. O moves furthest. So the crystal, as calculated, would distort at 0 K.", "The remaining notes are on the crystal's structure and ground state.", "The lowest calculated mixture of competing phases rests on the fitted energy of W, with which that metal's compounds are usually off by 0.1 eV for each of its atoms, and seldom by over 0.3. Alloys and other metal-rich compounds of W are left out in r²SCAN+U, and one of them might lower the mixture."]}, "run_times": {"this_property": ["Our DFT code, r²SCAN+U single point, 122 runs (spin-polarised): from 21 s (32 atoms, 64 k-points) to 5.1 min (64 atoms, 32 k-points) on 16 vCPUs, summing to 4.8 h.", "Our DFT code, PBEsol+U single point, 2 runs (32 atoms, 24 k-points, spin-polarised): 35 to 46 s each on 4 vCPUs (Intel Xeon).", "Our DFT code, PBEsol+U single point (32 atoms, 90 k-points, spin-polarised): 30 s on 16 vCPUs (Intel Xeon).", "Our DFT code, PBEsol+U search for the lowest filling of the orbitals (32 atoms, 8 k-points, spin-polarised, light settings): 3.2 min on 4 vCPUs (Intel Xeon).", "Our DFT code, PBEsol+U relaxation (32 atoms, 24 k-points, spin-polarised, 6 steps): 22 s on 16 vCPUs (Intel Xeon).", "Our DFT code, PBEsol+U single point with band energies, 3 runs (32 atoms, 90 k-points, spin-polarised): from 23 s (bands at 71 k-points) to 41 s (bands at 32 k-points) on 16 vCPUs, summing to 89 s.", "Our DFT code, PBEsol+U DFPT permittivity and Born charges with their ground state (32 atoms, 40 k-points, further k-points of its own for the field's response, spin-polarised): 76 s on 16 vCPUs (AMD EPYC).", "phonopy, phonon spectrum and thermal properties from given force constants (16 atoms): 13 s on 4 vCPUs (Intel Xeon).", "phonopy, phonon density of states from given force constants (16 atoms): 5 s on 4 vCPUs (Intel Xeon).", "Together these used 78 vCPU-hours."]}}